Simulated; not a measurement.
{"formula": "SrNiBi2", "space_group": "P4/nmm", "property": "plasma frequency and Fermi velocity", "method": {"name": "r²SCAN+rVV10", "program": "The DFT code and BoltzTraP2 26.3.1", "known_error": "In our tests on 28 metals, its plasma frequencies missed the measured ones by 13% in the median and were mostly too high, most of all in the magnets Fe and FeSn, at 1.7 and 2.6 times the measured."}, "caution": "Some of these results are doubtful; see the notes after them.", "values": {"plasma_frequency_eV": null, "rms_fermi_velocity_1e5_m_per_s": null, "resistivity_times_mean_free_path_1e-16_ohm_m2": null}, "structure": {"origin_choice": 2, "cell": {"a": 4.572, "c": 10.392}, "sites": [["Sr", "2c", 0.25, 0.25, 0.2426], ["Ni", "2a", 0.75, 0.25, 0], ["Bi", "2b", 0.75, 0.25, 0.5], ["Bi", "2c", 0.25, 0.25, 0.8789]], "relaxed_in": "r²SCAN+rVV10", "starting_structure": "a calculated one from the Alexandria database"}, "ground_state": {"method": "r²SCAN+rVV10", "program": "dft", "energy_above_hull_meV_per_atom": 84, "magnetic_order": "none"}, "notes_on_the_results": {"notes": ["The sums over the Fermi surface are at 300 K, without spin–orbit coupling. The plasma frequency is Drude's, unscreened. All electrons are taken to have one mean free path λ, which isn't calculated. Correlations that make electrons heavier are left out. The figures below failed a check, so they are only a guide, and aren't given as values.", "The plasma frequency is 5.84 eV in the ab plane and 1.52 along c, with a root mean square of 4.85. The root-mean-square velocity is 6.04 × 10⁵ m/s. On their own k-mesh, these sums have 0.67 states per eV and atom at the Fermi level.", "The resistivity times λ is 10.7 × 10⁻¹⁶ Ω m² in the ab plane and 74.3 along c, with a harmonic mean of 15.0.", "These figures aren't quite converged: between the two densest k-meshes that were used, the lowest, the middle and the highest plasma frequency differ by 0.03, 0.21 and 0.21 eV, and their root mean square by 4%.", "These figures fail our check of the slopes at some points, where the interpolated ones are about 13% too shallow."]}, "run_times": {"this_property": ["r²SCAN+rVV10 single point with band energies (8 atoms, 196 k-points, bands at 50 k-points): 41 s on 4 vCPUs (Intel Xeon).", "r²SCAN+rVV10 single point with band energies, 20 runs (8 atoms, 196 k-points): from 9 s (bands at 320 k-points) to 66 s (bands at 1,599 k-points) on 16 vCPUs, summing to 11 min.", "BoltzTraP2, band interpolation and Boltzmann transport, 5 runs (8 atoms): from 4 s (8 bands, 50 irreducible k-points) to 30 s (8 bands, 1,560 irreducible k-points) on 4 vCPUs (AMD EPYC), summing to 56 s.", "BoltzTraP2, band interpolation and Boltzmann transport, 2 runs (8 atoms, 8 bands): 88 s (4,158 irreducible k-points) and 14 min (11,193 irreducible k-points) on 32 vCPUs (AMD EPYC).", "Together these used 11 vCPU-hours."]}}